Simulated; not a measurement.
{"material": "amorphous Co₇₂Ta₁₁Fe₁₀B₇", "nominal_atomic_percent": {"B": 7.0, "Co": 72.0, "Fe": 10.0, "Ta": 11.0}, "how_its_cells_were_made": "The learned potential PET-OMat-S 1.0 cooled 4 melts of about 100 atoms (starting temperature 3400 to 4000 K) at 94 to 110 K/ps, with its pressure corrected to DFT's, to 45% of their starting temperature, and then to 300 K in a few ps. VASP, in r²SCAN at one k-point, with collinear spin from a ferromagnetic start, then relaxed each glass's atoms and volume at 0 K. So fast a quench leaves more disorder than a real glass has, and the composition may really crystallise or unmix.", "cell": "Number 2 of 4. One cell's values scatter about the glass's.", "atoms_in_the_cell": {"B": 7, "Co": 72, "Fe": 10, "Ta": 11}, "structure": {"method": "A learned potential's quench, relaxed in r²SCAN by VASP.", "cubic_cell_side_angstrom": 10.452, "positions_angstrom": {"B": [[5.9, 1.4, 2.52], [5.12, 2.79, 7.83], [6.35, 3.79, 5.01], [6.48, 10.29, 10.39], [2.85, 6.18, 8.32], [7.67, 8.95, 6.11], [1.07, 10.06, 2.06]], "Co": [[3.92, 7.86, 4.82], [0.44, 9.89, 0.21], [9.27, 1.69, 6.24], [7.7, 5.88, 3.56], [3.81, 4.57, 3.39], [2.4, 5.61, 1.77], [5.45, 5.51, 4.61], [1.89, 6.5, 3.99], [5.84, 1.63, 4.5], [5.69, 5.91, 9.66], [8.59, 3.13, 0.33], [1.77, 9.92, 7.15], [8.1, 9.09, 10.29], [0.58, 6.1, 5.95], [4.63, 6.86, 7.77], [10.1, 7.52, 3.67], [10.12, 3.96, 9.1], [7.98, 7.37, 1.75], [7.61, 0.27, 7.06], [1.98, 3.14, 9.51], [6.11, 3.6, 9.35], [7.0, 2.73, 6.79], [4.73, 3.3, 5.94], [7.7, 6.91, 9.87], [1.98, 0.61, 9.14], [9.61, 6.11, 8.08], [4.21, 10.16, 9.23], [7.05, 4.85, 0.92], [8.94, 7.18, 5.77], [3.64, 6.64, 10.38], [2.91, 9.41, 0.9], [0.36, 7.96, 7.49], [5.89, 9.71, 5.2], [10.09, 7.77, 9.9], [5.93, 7.89, 3.26], [9.35, 9.32, 1.9], [1.1, 8.56, 5.28], [6.99, 10.05, 2.14], [6.27, 1.22, 8.95], [2.12, 9.02, 3.37], [10.3, 10.1, 3.78], [10.09, 2.12, 4.04], [1.86, 0.99, 3.36], [8.13, 3.16, 4.59], [6.24, 3.68, 2.9], [9.45, 3.98, 6.75], [9.24, 5.49, 0.26], [0.98, 3.36, 5.65], [9.61, 9.6, 6.0], [8.04, 8.62, 4.0], [7.91, 4.63, 8.61], [4.11, 9.07, 6.97], [5.81, 4.89, 7.2], [4.91, 0.53, 0.89], [7.99, 1.75, 2.57], [3.28, 0.06, 5.33], [9.83, 4.95, 4.44], [4.13, 2.32, 2.53], [3.58, 7.49, 2.42], [1.2, 7.82, 1.41], [8.56, 8.41, 7.94], [8.4, 0.81, 0.25], [7.7, 5.19, 5.87], [0.99, 0.89, 5.53], [10.28, 1.44, 1.86], [5.38, 5.96, 2.04], [3.8, 4.43, 8.52], [0.47, 2.19, 7.74], [0.01, 5.83, 2.15], [0.06, 1.77, 10.04], [4.12, 2.1, 9.5], [2.49, 7.38, 6.7]], "Fe": [[3.23, 2.31, 4.64], [8.97, 3.97, 2.44], [6.38, 2.33, 0.76], [5.18, 0.83, 6.86], [6.28, 7.41, 5.6], [8.01, 0.48, 4.63], [1.38, 4.66, 7.63], [0.57, 3.67, 0.89], [7.15, 6.65, 7.63], [8.46, 2.19, 8.56]], "Ta": [[2.42, 1.43, 1.0], [1.29, 5.77, 9.99], [5.48, 8.34, 0.72], [2.33, 8.42, 9.15], [2.85, 2.16, 7.24], [6.19, 9.01, 8.32], [1.47, 3.68, 3.18], [4.04, 4.05, 0.72], [3.22, 5.18, 5.92], [9.93, 10.36, 8.4], [4.36, 10.09, 3.09]]}}, "density": {"method": "The volume that VASP's r²SCAN gave after the learned potential's quench.", "known_error": "Against 31 measured amorphous metals it was 3% high on average, and its root-mean-square error in a change was 9%.", "g_per_cm3": 9.99}}